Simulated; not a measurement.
{"material": "Hf₂Si on diamond(111)", "family": "contacts to diamond", "design": {"semiconductor": "diamond", "face": "(111)", "contact": "Hf2Si", "termination": null}, "name": "Hf₂Si on diamond(111)", "semiconductor": "diamond", "semiconductor_face": "(111)", "contact": "Hf2Si", "contact_structure": "CuAl₂ type", "contact_space_group": "I4/mcm", "spin": "none, so any magnetic order is left out", "terminating_element": null, "segregated_element": null, "method": "Periodic cells of alternating semiconductor and contact, each with two interfaces and its own orientation of the contact, which takes the strain. The learned potential PET-MAD chose each cell's endings and arrangement. Our DFT code then relaxed all but the semiconductor's middle in r²SCAN (PAW, 480 eV). A barrier joins r²SCAN's Fermi level to the bulk's HSE06 band edges through the electrostatic potential in that middle, with spin–orbit coupling in the valence edge. It and the interface energy are means of the cell's two interfaces. The interface energy is against the bulk semiconductor and the strained contact, whose strain energy is the learned potential's, at the chemical potentials given, which are in the middle of any range that is left free, and against the pure element for any added atoms. That with no reservoir has each cell at the potentials that favour it least, of those that the two crystals allow. A relaxation has settled once its forces are under 0.12 eV/Å and the next step promises under 0.03 eV, or once they are under 0.35 eV/Å and two steps have gained under 0.03 eV.", "check_against_measurements": {"summary": "This method failed its comparison with measurements on such contacts. Against published hole barriers of 38 contacts on bare or terminated diamond, it was 0.62 eV off (root mean square), and 0.31 eV too high on average. The difference between two contacts or terminations was 0.66 eV off, which ties with the 0.67 eV of predicting none. Compounds and interface energies are unchecked. That comparison came before terminated faces were made to keep their order, and a rerun of most of those cases was no better. The calculated gap is 5.30 eV, against a measured 5.47 (as quoted by Baumann and Nemanich, Journal of Applied Physics 83, 2072, 1998). So these values are this method's, and aren't known to be a real contact's.", "properties": {}}, "notes": ["with one cell, the barrier is that of the arrangement found, and another search could give a different one", "every interface is clean and at 0 K; the search lets the outer 3 to 4 Å of each crystal mix, which for a reactive metal can take up most or all of the contact, as that may be only 11 Å thick", "the search is short and can miss the lowest arrangement, and the barriers have no image lowering or band bending", "the k-mesh is shifted to leave out the zone's centre, so states at a band's very edge aren't sampled; a negative barrier means that the Fermi level lies in the band, and its size is rough", "VASP supplied the band edges' small steps from the k-mesh to the true extrema, and the spin–orbit shift"], "electron_barrier_eV": 4.1, "hole_barrier_eV": 1.2, "hse06_band_gap_eV": 5.3, "interface_energy_J_per_m2": 1.87, "interface_energy_with_no_reservoir_J_per_m2": 2.3, "values_are": "means over the cells", "cells_without_a_result": 0, "barrier_standard_error_eV": 0.14, "barrier_standard_error_is": "from the 0.14 eV by which such a contact's cells usually scatter", "chemical_potentials_against_the_elements_eV": {"C": 0.0, "Hf": -0.59, "Si": -1.18}, "cells": [{"contact_face": "(110)", "contact_strains_percent": [-2.6, -6.0], "area_angstrom2": 22.0, "formula": "C74Hf10Si4", "electron_barrier_eV": 4.1, "hole_barrier_eV": 1.2, "interface_energy_J_per_m2": 1.87, "k_mesh": [6, 6, 1], "largest_force_eV_per_angstrom": 0.201, "relaxation_settled": true, "thickest_mixed_layer_angstrom": 0.0, "contact_atoms": 14, "contact_atoms_over_3.6_angstrom_from_the_semiconductors": 8, "structure_from_the_learned_potential": {"lattice_angstrom": [[5.035, 0.0, 0.0], [-2.518, 4.361, 0.0], [0.011, -0.024, 30.371]], "species": ["Hf", "Hf", "Hf", "C", "C", "C", "C", "C", "C", "C", "C", "C", "C", "C", "C", "C", "C", "C", "C", "C", "C", "C", "C", "C", "C", "C", "C", "C", "C", "C", "C", "C", "C", "C", "C", "C", "C", "C", "C", "C", "C", "C", "C", "C", "C", "C", "C", "C", "C", "C", "C", "C", "C", "C", "C", "C", "C", "C", "C", "C", "C", "C", "C", "C", "C", "C", "C", "C", "C", "C", "C", "C", "C", "C", "C", "C", "C", "Hf", "Hf", "Hf", "Si", "Si", "Hf", "Hf", "Hf", "Hf", "Si", "Si"], "cartesian_positions_angstrom": [[3.775, 0.734, -11.95], [1.279, 2.193, -10.417], [-1.271, 3.627, -10.381], [3.772, 0.729, -9.936], [1.257, 0.737, -8.484], [2.512, 2.905, -8.483], [-0.0, 2.903, -8.488], [3.778, 0.728, -8.463], [-1.26, 3.636, -7.991], [0.002, 1.459, -7.962], [2.516, 1.456, -7.96], [1.253, 3.628, -7.963], [-1.261, 3.631, -6.419], [2.516, 1.454, -6.415], [0.002, 1.456, -6.415], [1.257, 3.633, -6.415], [2.516, 4.362, -5.908], [2.513, -0.0, -5.906], [3.775, 2.178, -5.906], [1.26, 2.179, -5.899], [0.0, 4.363, -4.36], [0.005, -0.001, -4.364], [1.261, 2.184, -4.358], [-1.255, 2.18, -4.361], [1.259, 0.73, -3.85], [0.001, 2.908, -3.849], [3.782, 0.726, -3.853], [2.523, 2.908, -3.852], [1.259, 0.727, -2.313], [0.0, 2.907, -2.313], [3.777, 0.727, -2.313], [2.518, 2.907, -2.313], [2.518, 1.454, -1.799], [1.259, 3.634, -1.799], [0.0, 1.454, -1.799], [-1.259, 3.634, -1.799], [2.518, 1.454, -0.257], [1.259, 3.634, -0.257], [0.0, 1.454, -0.257], [-1.259, 3.634, -0.257], [-1.259, 2.18, 0.257], [-2.518, 4.361, 0.257], [1.259, 2.18, 0.257], [0.0, 4.361, 0.257], [-1.259, 2.18, 1.799], [-2.518, 4.361, 1.799], [1.259, 2.18, 1.799], [0.0, 4.361, 1.799], [0.0, 2.907, 2.313], [1.259, 0.727, 2.313], [2.518, 2.907, 2.313], [3.777, 0.727, 2.313], [0.004, 2.904, 3.855], [1.262, 0.722, 3.85], [2.52, 2.906, 3.849], [3.781, 0.724, 3.853], [1.263, 3.631, 4.367], [0.006, 1.45, 4.365], [-1.258, 3.629, 4.361], [2.519, 1.453, 4.363], [-1.249, 3.63, 5.9], [2.526, 1.444, 5.908], [1.265, 3.627, 5.91], [0.008, 1.45, 5.909], [0.006, 4.352, 6.418], [3.783, 2.178, 6.409], [-2.508, 4.355, 6.412], [1.269, 2.174, 6.42], [3.783, 2.182, 7.957], [0.003, 4.354, 7.964], [0.009, -0.01, 7.963], [1.266, 2.168, 7.998], [3.781, 0.724, 8.465], [0.001, 2.903, 8.489], [1.263, 0.706, 8.494], [2.531, 2.903, 8.486], [3.77, 0.725, 9.938], [1.293, 2.166, 10.388], [-1.258, 3.598, 10.427], [3.791, 0.707, 11.952], [0.017, 2.886, 12.793], [1.274, 0.706, 12.793], [2.532, 2.884, 13.733], [-0.028, 1.408, 15.187], [2.574, 0.005, 15.188], [2.531, 2.888, 16.644], [1.27, 0.706, 17.584], [0.014, 2.889, 17.585]]}, "structure_relaxed_in_r2scan": {"lattice_angstrom": [[5.035, 0.0, 0.0], [-2.518, 4.361, 0.0], [0.003, 0.012, 30.397]], "species": ["Hf", "Hf", "Hf", "C", "C", "C", "C", "C", "C", "C", "C", "C", "C", "C", "C", "C", "C", "C", "C", "C", "C", "C", "C", "C", "C", "C", "C", "C", "C", "C", "C", "C", "C", "C", "C", "C", "C", "C", "C", "C", "C", "C", "C", "C", "C", "C", "C", "C", "C", "C", "C", "C", "C", "C", "C", "C", "C", "C", "C", "C", "C", "C", "C", "C", "C", "C", "C", "C", "C", "C", "C", "C", "C", "C", "C", "C", "C", "Hf", "Hf", "Hf", "Si", "Si", "Hf", "Hf", "Hf", "Hf", "Si", "Si"], "cartesian_positions_angstrom": [[3.774, 0.721, -11.992], [1.268, 2.178, -10.403], [-1.256, 3.625, -10.391], [3.774, 0.734, -9.976], [1.259, 0.735, -8.493], [2.512, 2.906, -8.49], [0.01, 2.905, -8.492], [3.773, 0.73, -8.491], [-1.257, 3.635, -7.994], [0.002, 1.456, -7.974], [2.514, 1.456, -7.968], [1.26, 3.635, -7.973], [-1.258, 3.637, -6.427], [2.517, 1.459, -6.418], [0.002, 1.456, -6.424], [1.26, 3.635, -6.424], [2.518, 4.364, -5.911], [2.52, 0.003, -5.915], [3.779, 2.184, -5.912], [1.258, 2.184, -5.906], [-0.007, 4.355, -4.37], [-0.005, -0.003, -4.366], [1.253, 2.176, -4.364], [-1.265, 2.179, -4.366], [1.254, 0.723, -3.856], [-0.004, 2.904, -3.854], [3.769, 0.723, -3.856], [2.511, 2.904, -3.854], [1.259, 0.727, -2.313], [0.0, 2.907, -2.313], [3.777, 0.727, -2.313], [2.518, 2.907, -2.313], [2.518, 1.454, -1.799], [1.259, 3.634, -1.799], [0.0, 1.454, -1.799], [-1.259, 3.634, -1.799], [2.518, 1.454, -0.257], [1.259, 3.634, -0.257], [0.0, 1.454, -0.257], [-1.259, 3.634, -0.257], [-1.259, 2.18, 0.257], [-2.518, 4.361, 0.257], [1.259, 2.18, 0.257], [0.0, 4.361, 0.257], [-1.259, 2.18, 1.799], [-2.518, 4.361, 1.799], [1.259, 2.18, 1.799], [0.0, 4.361, 1.799], [0.0, 2.907, 2.313], [1.259, 0.727, 2.313], [2.518, 2.907, 2.313], [3.777, 0.727, 2.313], [-0.004, 2.904, 3.855], [1.253, 0.72, 3.855], [2.513, 2.902, 3.855], [3.773, 0.719, 3.856], [1.255, 3.627, 4.372], [-0.004, 1.45, 4.367], [-1.264, 3.628, 4.368], [2.513, 1.448, 4.364], [-1.256, 3.628, 5.91], [2.511, 1.454, 5.91], [1.253, 3.63, 5.918], [-0.005, 1.442, 5.913], [-0.004, 4.363, 6.422], [3.774, 2.174, 6.419], [-2.517, 4.35, 6.422], [1.25, 2.174, 6.425], [3.779, 2.184, 7.969], [0.002, 4.361, 7.971], [0.006, 0.001, 7.973], [1.26, 2.184, 7.991], [3.78, 0.729, 8.49], [-0.006, 2.913, 8.489], [1.264, 0.723, 8.488], [2.525, 2.911, 8.489], [3.782, 0.727, 9.974], [1.26, 2.19, 10.388], [-1.264, 3.637, 10.4], [3.783, 0.733, 11.99], [0.001, 2.915, 12.805], [1.264, 0.731, 12.799], [2.52, 2.913, 13.737], [-0.039, 1.425, 15.194], [2.563, 0.041, 15.2], [2.522, 2.915, 16.657], [1.261, 0.736, 17.595], [0.006, 2.912, 17.589]]}}], "notes_on_the_results": {"notes": ["the search could add or remove atoms at the chemical potentials given, as if from a reservoir, and the interface energy includes what that gained; had the two crystals been their only source, with pure elements left over, the same cells would give 2.30 J/m², or less if those elements reacted in turn"]}, "run_times": ["structure search with the learned potential PET-MAD (88 atoms): 483 s on 16 vCPUs (Intel Xeon).", "r²SCAN relaxation in our DFT code (88 atoms): 364 s on 16 vCPUs (Intel Xeon).", "r²SCAN single point in our DFT code (88 atoms): 201 s on 16 vCPUs (Intel Xeon)."]}